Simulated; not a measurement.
{"formula": "CrH", "space_group": "P6_3/mmc", "property": "relaxed structure and ground state", "method": {"name": "vdW-DF-cx", "program": "VASP 6.6.1", "in_general": "The crystal is relaxed with density functional theory in VASP, a plane-wave PAW code, using vdW-DF-cx, a nonlocal van der Waals functional, with spin. DFT starts from a learned potential's guess (PET-MAD or PET-OMat) where that lies near the starting structure, and from the starting structure too where the guess goes far. A few collinear magnetic orders are tried wherever a moment survives, and the relaxation keeps the starting symmetry unless such an order lowers it. All this is at 0 K, for perfectly ordered crystals, without zero-point energy, spin–orbit coupling or a Hubbard U. VASP gives the energies, forces and stresses, and our own optimiser moves the atoms and the cell, with the stress corrected for the finite cutoff."}, "structure": {"cell": {"a": 2.65, "c": 4.307}, "sites": [["Cr", "2c", "1/3", "2/3", 0.25], ["H", "2a", 0, 0, 0]], "relaxed_in": "vdW-DF-cx", "starting_structure": "a calculated one from the Alexandria database", "before_relaxation": {"space_group": "P6_3/mmc", "cell": {"a": 2.67, "c": 4.35}, "sites": [["Cr", "2c", "1/3", "2/3", 0.25], ["H", "2a", 0, 0, 0]]}}, "values": {"volume_Å3_per_atom": 6.55, "density_g_per_cm3": 6.72, "formation_energy_eV_per_atom": -0.036, "band_gap_eV": 0.0, "magnetic_order": "none"}, "notes_on_the_results": {"notes": ["Relaxed CrH: space group P6_3/mmc, 4 atoms in the primitive cell, 6.55 Å³ per atom, 6.72 g/cm³", "Neighbours: Cr has 6 H at 1.87 Å and 12 Cr (6 at 2.64 and 6 at 2.65 Å) [distorted CrH₆ trigonal prism]. H has 6 Cr at 1.87 Å.", "Formation energy: −0.036 eV per atom, from antiferromagnetic bcc Cr (space group Im-3m) and H₂ molecules.", "Magnetism: no moments. No lower state came from starting with parallel or opposed spins.", "Band gap (vdW-DF-cx): none, so it is a metal. The density of states at the Fermi level, averaged over about 0.1 eV, is 0.52 per eV per atom."]}, "run_times": {"this_calculation": ["VASP, vdW-DF-cx single point, 16 runs (light settings): from 14 s (4 atoms, 1,152 k-points) to 1.7 min (8 atoms, 504 k-points, spin-polarised) on 16 vCPUs, summing to 12 min.", "VASP, vdW-DF-cx single point, 3 runs (16 atoms, 288 k-points, spin-polarised, light settings): 93 s to 2.6 min each on 32 vCPUs, summing to 6.7 min.", "The learned potential PET-OMat, finite-difference Hessian to precondition DFT's relaxation, 2 runs (4 atoms): 7 to 8 s each on 4 vCPUs (Intel Xeon).", "VASP, vdW-DF-cx relaxation, 2 runs (4 atoms, 4 steps): 58 s (847 k-points) and 1.9 min (5,200 k-points) on 16 vCPUs.", "VASP, vdW-DF-cx single point with band energies (4 atoms, 2,025 k-points, bands at 316 k-points): 27 s on 16 vCPUs (AMD EPYC).", "Together these used 7.8 vCPU-hours."]}}